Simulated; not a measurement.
{"formula": "Cd2(SO4)(OH)2", "space_group": "C2/c", "property": "Seebeck coefficient against doping and temperature", "of": {"carriers": "holes"}, "method": {"name": "Boltzmann equation at a constant relaxation time, on HSE06's bands with spin–orbit coupling, as our own script fitted them to its levels and r²SCAN's", "program": "The DFT code and BoltzTraP2 26.3.1", "known_error": "In our only tests with gaps over 1 eV in r²SCAN, on three oxides and TiCoSb, whose gaps reach 2.2 eV, it fell short of all 14 measured coefficients, typically by a third."}, "notes": ["BoltzTraP2 interpolated the bands from 236 k-points that symmetry leaves distinct, and misses further points near the edges by about 1 meV.", "Each mass is that of one parabolic band with as many holes and the same conductivity or Seebeck coefficient.", "The values without an axis are for grains of all orientations side by side. In so low a symmetry the axes are the conductivity's principal ones, which are found anew at each doping and temperature.", "While one sign of carrier conducts, the coefficient depends on how the relaxation time changes with energy, and not on its length. The second set of values has scattering in proportion to the density of states, which in doped crystals missed measurements by more, nearly always falling short, and sometimes had the wrong sign.", "Doping only moves the Fermi level in the static crystal's bands, which is crude at 10²¹ per cm³. Phonon drag and polarons are left out, and whether the crystal can be so doped or so heated isn't calculated.", "The remaining notes are on the crystal's structure and ground state.", "The gap in r²SCAN is typically 20 to 30% too narrow, by our tests."], "caution": "Some of these results are doubtful; see the notes after them.", "structure": {"cell": {"a": 11.602, "b": 7.753, "c": 6.485, "beta": 116.74}, "sites": [["Cd", "8f", 0.2487, 0.0974, 0.1866], ["H", "8f", 0.0904, 0.1398, 0.6931], ["S", "4e", 0, 0.3132, 0.25], ["O", "8f", 0.0417, 0.2056, 0.108], ["O", "8f", 0.1093, 0.4248, 0.4058], ["O", "8f", 0.1816, 0.1335, 0.7995]], "relaxed_in": "r²SCAN", "starting_structure": "a calculated one from the Materials Project"}, "values": {"net_doping_per_cm3": [1e+18, 1e+19, 1e+20, 1e+21], "seebeck_coefficient_microvolt_per_K": {"300 K": [616, 419, 229, 85], "600 K": [718, 520, 324, 145], "900 K": [773, 574, 377, 187]}, "seebeck_coefficient_with_scattering_by_density_of_states_microvolt_per_K": {"300 K": [550, 353, 166, 20], "600 K": [644, 446, 250, 71], "900 K": [702, 504, 306, 117]}, "seebeck_coefficient_by_axis_microvolt_per_K": {"best conducting": {"300 K": [620, 422, 232, 91], "600 K": [722, 524, 328, 149], "900 K": [773, 575, 377, 186]}, "second": {"300 K": [615, 418, 228, 82], "600 K": [717, 519, 323, 146], "900 K": [775, 577, 379, 191]}, "third": {"300 K": [610, 413, 223, 76], "600 K": [709, 511, 315, 136], "900 K": [767, 569, 372, 184]}}, "conductivity_over_relaxation_time_1e18_per_ohm_m_s": {"300 K": [0.017, 0.17, 1.6, 13], "600 K": [0.012, 0.12, 1.2, 9.8], "900 K": [0.0085, 0.085, 0.84, 7.3]}, "conductivity_over_relaxation_time_by_axis_1e18_per_ohm_m_s": {"best conducting": {"300 K": [0.022, 0.22, 2.1, 18], "600 K": [0.017, 0.17, 1.6, 14], "900 K": [0.012, 0.12, 1.2, 10]}, "second": {"300 K": [0.017, 0.17, 1.6, 13], "600 K": [0.012, 0.12, 1.2, 9.7], "900 K": [0.0085, 0.085, 0.83, 7.2]}, "third": {"300 K": [0.011, 0.11, 1.1, 7.9], "600 K": [0.0077, 0.077, 0.75, 5.9], "900 K": [0.0052, 0.052, 0.51, 4.3]}}, "fermi_level_below_the_valence_band_top_eV": {"300 K": [-0.12, -0.06, 0.01, 0.11], "600 K": [-0.31, -0.19, -0.07, 0.08], "900 K": [-0.53, -0.35, -0.17, 0.02]}, "conductivity_mass_in_electron_masses": {"300 K": [1.7, 1.7, 1.8, 2.2], "600 K": [2.3, 2.3, 2.4, 2.9], "900 K": [3.3, 3.3, 3.4, 3.9]}, "seebeck_mass_in_electron_masses": {"300 K": [2.6, 2.6, 2.6, 3.0], "600 K": [2.8, 2.8, 2.9, 2.9], "900 K": [2.9, 2.9, 2.9, 2.9]}, "highest_power_factor_over_relaxation_time_1e10_W_per_m_K2_s": {"300 K": 10, "600 K": 21, "900 K": 25}, "doping_at_that_power_factor_per_cm3": {"300 K": 4e+20, "600 K": 7e+20, "900 K": 1e+21}, "seebeck_coefficient_at_that_power_factor_microvolt_per_K": {"300 K": 137, "600 K": 170, "900 K": 187}, "gap_of_these_bands_eV": 4.57}, "ground_state": {"method": "r²SCAN", "program": "dft", "energy_above_hull_meV_per_atom": 0, "magnetic_order": "none"}, "notes_on_the_results": {"notes": ["The bands are r²SCAN's, corrected by a fit to HSE06's own levels at 38 k-points. Near the edges the fit misses a point that is left out of it by about 2 meV, on average.", "The bands have a gap of 4.57 eV, against a gap of 3.37 eV in r²SCAN with spin–orbit coupling.", "Within 0.3 eV of their top, the valence bands have maxima at the zone-boundary point k = (1, 0, −0.5) (one valley, shared by 2 bands) and at the zone-boundary point k = (1, 0, 0) (one valley, 0.26 eV lower). Here k is in the reciprocal axes of the conventional cell. Valleys with a barrier of under 15 meV between them count as one.", "The highest power factor is sought among the dopings of 10¹⁷ to 10²¹ per cm³ that give the coefficient the carriers' own sign, and leave the Fermi level within 0.5 eV of the gap. At 900 K it is still rising at one of those limits."]}, "run_times": {"this_property": ["r²SCAN+SOC single point with band energies, 6 runs (22 atoms, 36 k-points): from 23 s (bands at 8 k-points) to 75 s (bands at 75 k-points) on 16 vCPUs (Intel Xeon), summing to 5.1 min.", "Gaussian-process model of a hybrid's correction to the bands, 3 runs: 1 s each on 4 vCPUs (AMD EPYC), summing to 3 s.", "HSE06+SOC single point with band energies, 3 runs (22 atoms, 18 k-points, light settings): from 1.9 min (bands at 12 k-points) to 2.4 min (bands at 9 k-points) on 32 vCPUs (Intel Xeon), summing to 6.5 min.", "BoltzTraP2, band interpolation and Boltzmann transport (22 atoms, 10 bands, 236 irreducible k-points): 3 s on 4 vCPUs (AMD EPYC).", "BoltzTraP2, band interpolation and search for valleys (22 atoms, 10 bands, 236 irreducible k-points): 2 s on 4 vCPUs (AMD EPYC).", "Together these used 4.9 vCPU-hours."]}}